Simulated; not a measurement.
{"formula": "BaMgAuSn2", "space_group": "I-4m2", "property": "Bader charges", "method": {"name": "r²SCAN, with Bader's analysis of the density", "program": "our DFT code", "known_error": "In our tests on over 100 crystals, our DFT code's and VASP's mean charges of an element differed by 0.01 e in the median, and by about 0.3 e at most, in perchlorates, where our DFT code's match a calculation with all the electrons."}, "notes": ["A Bader charge is not an oxidation state: in a salt it's usually smaller, and in an alloy it also counts how the atoms share the space.", "Our own script averages the atoms' charges, and gives any maximum of the density on a bond between two like atoms of a non-metal or metalloid to those atoms.", "Electrons between the atoms, as in an electride, count as an atom's unless the density has a maximum there.", "The values leave out spin–orbit coupling."], "structure": {"cell": {"a": 4.759, "c": 12.123}, "sites": [["Ba", "2a", 0, 0, 0], ["Mg", "2c", 0, 0.5, 0.25], ["Au", "2d", 0, 0.5, 0.75], ["Sn", "4e", 0, 0, 0.3802]], "relaxed_in": "r²SCAN", "starting_structure": "a calculated one from the Alexandria database"}, "values": {"mean_charges_e": {"Ba": 1.27, "Mg": 1.5, "Au": -1.03, "Sn": -0.87}, "mean_basin_volumes_Å3": {"Ba": 28.3, "Mg": 7.8, "Au": 31.0, "Sn": 35.1}}, "ground_state": {"method": "r²SCAN", "program": "our DFT code", "energy_above_hull_meV_per_atom": 54, "magnetic_order": "none"}, "run_times": {"this_property": ["Our DFT code, r²SCAN single point with Bader charges (5 atoms, 800 k-points): 33 s on 4 vCPUs (Intel Xeon)."]}}